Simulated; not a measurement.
{"series": "A molecule breaks one of a surface atom's bonds (the etchant: H₂; the proton's relay: none; the atom's end groups: F; the atom's bonds to the solid: 3; the kind of bond: one to the solid)", "what_changes": "the surface and its site", "about": "These values are gathered from the members' own records, and the series may have further members that aren't given here. A pair of members is compared in the methods that have both. The methods disagree on it if two put it in opposite orders, each by more than any stated margin, and it's otherwise too close to tell if one is within that margin. Signs are counted likewise. A percentage is null where the mean size is within the margin. Agreement between methods doesn't show that they're right.", "quantities": [{"quantity": "the barrier from the lowest earlier minimum on the surface to the saddle, in eV", "methods_and_checks": ["Plane-wave PAW DFT on slabs in VASP 6.6.1, with no zero-point terms. A learned potential proposed the structures, r²SCAN+rVV10 converged them, and any other method is a single point on those. Where 17 saddles from the same search were set against experiments, mostly for small molecules on silicon and metals, r²SCAN+rVV10's energy from the gas was off by 0.38 eV on average (70% of their mean size), and too low in 16. Against seven measured activation energies of eliminations from silanes, halodisilanes and germanes in the gas, r²SCAN+rVV10 with zero-point terms was off by 0.18 eV on average (8%), and missed our mark on the changes between like reactions (0.28 eV off, or about 100% of their mean size). On those molecules ωB97M-V (7%) and CCSD(T) (5%) met our marks. The highest step of one atom's removal didn't predict the measured activation energies of eight whole etches of Si and SiO₂, and missed our mark. Three of those, all by halogens or their atoms, had a stage for which no path to a stable product was found, and the other five were off by 0.8 eV on average (about 80%). These checks, and any counts of repeated searches, are from calculations in our DFT code, another code. The quickest 26 of 28 steps that were searched afresh in both codes had the same sort of outcome, though in one a search found only a part of the path. Their r²SCAN+rVV10 barriers and other energies differed by a mean 0.018 eV (under 2%), and by at most 0.05 eV but for two reaction energies (0.13 and 0.28 eV), whose searches probably found different products. The other 2 weren't compared. RPBE has no dispersion term, so can put a state that dispersion binds, as it does a large adsorbed molecule, far too high. The methods' agreement is therefore also counted without it. A value “on a cluster” is a hybrid's on the slab, corrected to the named method on a cluster that is cut from it, and so isn't independent of that hybrid's."], "members": [{"member": "amorphous SiO₂ with 4.1 OH per nm²; site 1; (*O)₃SiF; bond to *O (a back bond)", "note": "Its own record lists a doubt. It counts from a form of the surface 0.25 eV below the prepared one.", "r²SCAN+rVV10": 2.38, "CCSD(T) on a cluster": 2.66, "HSE06-D3(BJ)": 2.39, "rev-vdW-DF2": 2.3, "RPBE": 2.43, "ωB97M-V on a cluster": 2.54}, {"member": "α-cristobalite SiO₂(101) with 4.9 single silanols per nm²; site 1; (*O)₃SiF; bond to *O (a back bond)", "r²SCAN+rVV10": 2.52, "CCSD(T) on a cluster": 2.8, "HSE06-D3(BJ)": 2.51, "rev-vdW-DF2": 2.45, "RPBE": 2.56, "ωB97M-V on a cluster": 2.65}], "agreement": {"margin": 0.03, "all methods but CCSD(T) on a cluster and RPBE and ωB97M-V on a cluster": {"on_each_member's_sign": {"agree": 2, "disagree": 0}, "on_each_pair's_order": {"agree": 1, "disagree": 0}}, "all methods": {"on_each_member's_sign": {"agree": 2, "disagree": 0}, "on_each_pair's_order": {"agree": 1, "disagree": 0}}, "HSE06-D3(BJ) against r²SCAN+rVV10": {"on_each_member's_sign": {"agree": 2, "disagree": 0}, "on_each_pair's_order": {"agree": 1, "disagree": 0}, "mean_difference": 0.0, "mean_absolute_difference_as_percent_of_the_mean_size": 0.4, "mean_absolute_difference_in_changes_between_members_as_percent_of_their_mean_size": 14.3}, "rev-vdW-DF2 against r²SCAN+rVV10": {"on_each_member's_sign": {"agree": 2, "disagree": 0}, "on_each_pair's_order": {"agree": 1, "disagree": 0}, "mean_difference": -0.075, "mean_absolute_difference_as_percent_of_the_mean_size": 3.1, "mean_absolute_difference_in_changes_between_members_as_percent_of_their_mean_size": 7.1}, "CCSD(T) on a cluster against r²SCAN+rVV10": {"on_each_member's_sign": {"agree": 2, "disagree": 0}, "on_each_pair's_order": {"agree": 1, "disagree": 0}, "mean_difference": 0.28, "mean_absolute_difference_as_percent_of_the_mean_size": 11.4, "mean_absolute_difference_in_changes_between_members_as_percent_of_their_mean_size": 0.0}, "RPBE against r²SCAN+rVV10": {"on_each_member's_sign": {"agree": 2, "disagree": 0}, "on_each_pair's_order": {"agree": 1, "disagree": 0}, "mean_difference": 0.045, "mean_absolute_difference_as_percent_of_the_mean_size": 1.8, "mean_absolute_difference_in_changes_between_members_as_percent_of_their_mean_size": 7.1}, "ωB97M-V on a cluster against r²SCAN+rVV10": {"on_each_member's_sign": {"agree": 2, "disagree": 0}, "on_each_pair's_order": {"agree": 1, "disagree": 0}, "mean_difference": 0.145, "mean_absolute_difference_as_percent_of_the_mean_size": 5.9, "mean_absolute_difference_in_changes_between_members_as_percent_of_their_mean_size": 21.4}}}, {"quantity": "the largest rise on the whole way from the reactants to the products, any desorption included, in eV", "methods_and_checks": ["Plane-wave PAW DFT on slabs in VASP 6.6.1, with no zero-point terms. A learned potential proposed the structures, r²SCAN+rVV10 converged them, and any other method is a single point on those. Where 17 saddles from the same search were set against experiments, mostly for small molecules on silicon and metals, r²SCAN+rVV10's energy from the gas was off by 0.38 eV on average (70% of their mean size), and too low in 16. Against seven measured activation energies of eliminations from silanes, halodisilanes and germanes in the gas, r²SCAN+rVV10 with zero-point terms was off by 0.18 eV on average (8%), and missed our mark on the changes between like reactions (0.28 eV off, or about 100% of their mean size). On those molecules ωB97M-V (7%) and CCSD(T) (5%) met our marks. The highest step of one atom's removal didn't predict the measured activation energies of eight whole etches of Si and SiO₂, and missed our mark. Three of those, all by halogens or their atoms, had a stage for which no path to a stable product was found, and the other five were off by 0.8 eV on average (about 80%). These checks, and any counts of repeated searches, are from calculations in our DFT code, another code. The quickest 26 of 28 steps that were searched afresh in both codes had the same sort of outcome, though in one a search found only a part of the path. Their r²SCAN+rVV10 barriers and other energies differed by a mean 0.018 eV (under 2%), and by at most 0.05 eV but for two reaction energies (0.13 and 0.28 eV), whose searches probably found different products. The other 2 weren't compared. RPBE has no dispersion term, so can put a state that dispersion binds, as it does a large adsorbed molecule, far too high. The methods' agreement is therefore also counted without it. A value “on a cluster” is a hybrid's on the slab, corrected to the named method on a cluster that is cut from it, and so isn't independent of that hybrid's."], "members": [{"member": "amorphous SiO₂ with 4.1 OH per nm²; site 1; (*O)₃SiF; bond to *O (a back bond)", "note": "Its own record lists a doubt. It counts from a form of the surface 0.25 eV below the prepared one.", "r²SCAN+rVV10": 2.38, "CCSD(T) on a cluster": 2.66, "HSE06-D3(BJ)": 2.39, "rev-vdW-DF2": 2.3, "RPBE": 2.43, "ωB97M-V on a cluster": 2.54}, {"member": "α-cristobalite SiO₂(101) with 4.9 single silanols per nm²; site 1; (*O)₃SiF; bond to *O (a back bond)", "r²SCAN+rVV10": 2.52, "CCSD(T) on a cluster": 2.8, "HSE06-D3(BJ)": 2.51, "rev-vdW-DF2": 2.45, "RPBE": 2.56, "ωB97M-V on a cluster": 2.65}], "agreement": {"margin": 0.03, "all methods but CCSD(T) on a cluster and RPBE and ωB97M-V on a cluster": {"on_each_member's_sign": {"agree": 2, "disagree": 0}, "on_each_pair's_order": {"agree": 1, "disagree": 0}}, "all methods": {"on_each_member's_sign": {"agree": 2, "disagree": 0}, "on_each_pair's_order": {"agree": 1, "disagree": 0}}, "HSE06-D3(BJ) against r²SCAN+rVV10": {"on_each_member's_sign": {"agree": 2, "disagree": 0}, "on_each_pair's_order": {"agree": 1, "disagree": 0}, "mean_difference": 0.0, "mean_absolute_difference_as_percent_of_the_mean_size": 0.4, "mean_absolute_difference_in_changes_between_members_as_percent_of_their_mean_size": 14.3}, "rev-vdW-DF2 against r²SCAN+rVV10": {"on_each_member's_sign": {"agree": 2, "disagree": 0}, "on_each_pair's_order": {"agree": 1, "disagree": 0}, "mean_difference": -0.075, "mean_absolute_difference_as_percent_of_the_mean_size": 3.1, "mean_absolute_difference_in_changes_between_members_as_percent_of_their_mean_size": 7.1}, "CCSD(T) on a cluster against r²SCAN+rVV10": {"on_each_member's_sign": {"agree": 2, "disagree": 0}, "on_each_pair's_order": {"agree": 1, "disagree": 0}, "mean_difference": 0.28, "mean_absolute_difference_as_percent_of_the_mean_size": 11.4, "mean_absolute_difference_in_changes_between_members_as_percent_of_their_mean_size": 0.0}, "RPBE against r²SCAN+rVV10": {"on_each_member's_sign": {"agree": 2, "disagree": 0}, "on_each_pair's_order": {"agree": 1, "disagree": 0}, "mean_difference": 0.045, "mean_absolute_difference_as_percent_of_the_mean_size": 1.8, "mean_absolute_difference_in_changes_between_members_as_percent_of_their_mean_size": 7.1}, "ωB97M-V on a cluster against r²SCAN+rVV10": {"on_each_member's_sign": {"agree": 2, "disagree": 0}, "on_each_pair's_order": {"agree": 1, "disagree": 0}, "mean_difference": 0.145, "mean_absolute_difference_as_percent_of_the_mean_size": 5.9, "mean_absolute_difference_in_changes_between_members_as_percent_of_their_mean_size": 21.4}}}, {"quantity": "the saddle's energy from the gas, in eV", "methods_and_checks": ["Plane-wave PAW DFT on slabs in VASP 6.6.1, with no zero-point terms. A learned potential proposed the structures, r²SCAN+rVV10 converged them, and any other method is a single point on those. Where 17 saddles from the same search were set against experiments, mostly for small molecules on silicon and metals, r²SCAN+rVV10's energy from the gas was off by 0.38 eV on average (70% of their mean size), and too low in 16. Against seven measured activation energies of eliminations from silanes, halodisilanes and germanes in the gas, r²SCAN+rVV10 with zero-point terms was off by 0.18 eV on average (8%), and missed our mark on the changes between like reactions (0.28 eV off, or about 100% of their mean size). On those molecules ωB97M-V (7%) and CCSD(T) (5%) met our marks. The highest step of one atom's removal didn't predict the measured activation energies of eight whole etches of Si and SiO₂, and missed our mark. Three of those, all by halogens or their atoms, had a stage for which no path to a stable product was found, and the other five were off by 0.8 eV on average (about 80%). These checks, and any counts of repeated searches, are from calculations in our DFT code, another code. The quickest 26 of 28 steps that were searched afresh in both codes had the same sort of outcome, though in one a search found only a part of the path. Their r²SCAN+rVV10 barriers and other energies differed by a mean 0.018 eV (under 2%), and by at most 0.05 eV but for two reaction energies (0.13 and 0.28 eV), whose searches probably found different products. The other 2 weren't compared. RPBE has no dispersion term, so can put a state that dispersion binds, as it does a large adsorbed molecule, far too high. The methods' agreement is therefore also counted without it. A value “on a cluster” is a hybrid's on the slab, corrected to the named method on a cluster that is cut from it, and so isn't independent of that hybrid's."], "members": [{"member": "amorphous SiO₂ with 4.1 OH per nm²; site 1; (*O)₃SiF; bond to *O (a back bond)", "note": "Its own record lists a doubt. It counts from a form of the surface 0.25 eV below the prepared one.", "r²SCAN+rVV10": 2.31, "CCSD(T) on a cluster": 2.58, "HSE06-D3(BJ)": 2.3, "rev-vdW-DF2": 2.23, "RPBE": 2.44, "ωB97M-V on a cluster": 2.47}, {"member": "α-cristobalite SiO₂(101) with 4.9 single silanols per nm²; site 1; (*O)₃SiF; bond to *O (a back bond)", "r²SCAN+rVV10": 2.45, "CCSD(T) on a cluster": 2.73, "HSE06-D3(BJ)": 2.43, "rev-vdW-DF2": 2.38, "RPBE": 2.58, "ωB97M-V on a cluster": 2.58}], "agreement": {"margin": 0.03, "all methods but CCSD(T) on a cluster and RPBE and ωB97M-V on a cluster": {"on_each_member's_sign": {"agree": 2, "disagree": 0}, "on_each_pair's_order": {"agree": 1, "disagree": 0}}, "all methods": {"on_each_member's_sign": {"agree": 2, "disagree": 0}, "on_each_pair's_order": {"agree": 1, "disagree": 0}}, "HSE06-D3(BJ) against r²SCAN+rVV10": {"on_each_member's_sign": {"agree": 2, "disagree": 0}, "on_each_pair's_order": {"agree": 1, "disagree": 0}, "mean_difference": -0.015, "mean_absolute_difference_as_percent_of_the_mean_size": 0.6, "mean_absolute_difference_in_changes_between_members_as_percent_of_their_mean_size": 7.1}, "rev-vdW-DF2 against r²SCAN+rVV10": {"on_each_member's_sign": {"agree": 2, "disagree": 0}, "on_each_pair's_order": {"agree": 1, "disagree": 0}, "mean_difference": -0.075, "mean_absolute_difference_as_percent_of_the_mean_size": 3.2, "mean_absolute_difference_in_changes_between_members_as_percent_of_their_mean_size": 7.1}, "CCSD(T) on a cluster against r²SCAN+rVV10": {"on_each_member's_sign": {"agree": 2, "disagree": 0}, "on_each_pair's_order": {"agree": 1, "disagree": 0}, "mean_difference": 0.275, "mean_absolute_difference_as_percent_of_the_mean_size": 11.6, "mean_absolute_difference_in_changes_between_members_as_percent_of_their_mean_size": 7.1}, "RPBE against r²SCAN+rVV10": {"on_each_member's_sign": {"agree": 2, "disagree": 0}, "on_each_pair's_order": {"agree": 1, "disagree": 0}, "mean_difference": 0.13, "mean_absolute_difference_as_percent_of_the_mean_size": 5.5, "mean_absolute_difference_in_changes_between_members_as_percent_of_their_mean_size": 0.0}, "ωB97M-V on a cluster against r²SCAN+rVV10": {"on_each_member's_sign": {"agree": 2, "disagree": 0}, "on_each_pair's_order": {"agree": 1, "disagree": 0}, "mean_difference": 0.145, "mean_absolute_difference_as_percent_of_the_mean_size": 6.1, "mean_absolute_difference_in_changes_between_members_as_percent_of_their_mean_size": 21.4}}}, {"quantity": "the adsorption energy, in eV", "methods_and_checks": ["Plane-wave PAW DFT on slabs in VASP 6.6.1, with no zero-point terms. A learned potential proposed the structures, r²SCAN+rVV10 converged them, and any other method is a single point on those. Where 17 saddles from the same search were set against experiments, mostly for small molecules on silicon and metals, r²SCAN+rVV10's energy from the gas was off by 0.38 eV on average (70% of their mean size), and too low in 16. Against seven measured activation energies of eliminations from silanes, halodisilanes and germanes in the gas, r²SCAN+rVV10 with zero-point terms was off by 0.18 eV on average (8%), and missed our mark on the changes between like reactions (0.28 eV off, or about 100% of their mean size). On those molecules ωB97M-V (7%) and CCSD(T) (5%) met our marks. The highest step of one atom's removal didn't predict the measured activation energies of eight whole etches of Si and SiO₂, and missed our mark. Three of those, all by halogens or their atoms, had a stage for which no path to a stable product was found, and the other five were off by 0.8 eV on average (about 80%). These checks, and any counts of repeated searches, are from calculations in our DFT code, another code. The quickest 26 of 28 steps that were searched afresh in both codes had the same sort of outcome, though in one a search found only a part of the path. Their r²SCAN+rVV10 barriers and other energies differed by a mean 0.018 eV (under 2%), and by at most 0.05 eV but for two reaction energies (0.13 and 0.28 eV), whose searches probably found different products. The other 2 weren't compared. RPBE has no dispersion term, so can put a state that dispersion binds, as it does a large adsorbed molecule, far too high. The methods' agreement is therefore also counted without it. A value “on a cluster” is a hybrid's on the slab, corrected to the named method on a cluster that is cut from it, and so isn't independent of that hybrid's."], "members": [{"member": "amorphous SiO₂ with 4.1 OH per nm²; site 1; (*O)₃SiF; bond to *O (a back bond)", "note": "Its own record lists a doubt. It counts from a form of the surface 0.25 eV below the prepared one.", "r²SCAN+rVV10": -0.07, "CCSD(T) on a cluster": -0.07, "HSE06-D3(BJ)": -0.08, "rev-vdW-DF2": -0.07, "RPBE": 0.01, "ωB97M-V on a cluster": -0.07}, {"member": "α-cristobalite SiO₂(101) with 4.9 single silanols per nm²; site 1; (*O)₃SiF; bond to *O (a back bond)", "r²SCAN+rVV10": -0.07, "CCSD(T) on a cluster": -0.07, "HSE06-D3(BJ)": -0.08, "rev-vdW-DF2": -0.07, "RPBE": 0.02, "ωB97M-V on a cluster": -0.08}], "agreement": {"margin": 0.03, "all methods but CCSD(T) on a cluster and RPBE and ωB97M-V on a cluster": {"on_each_member's_sign": {"agree": 2, "disagree": 0}, "on_each_pair's_order": {"agree": 0, "disagree": 0, "too_close_to_tell": 1}}, "all methods": {"on_each_member's_sign": {"agree": 0, "disagree": 0, "too_close_to_tell": 2}, "on_each_pair's_order": {"agree": 0, "disagree": 0, "too_close_to_tell": 1}}, "HSE06-D3(BJ) against r²SCAN+rVV10": {"on_each_member's_sign": {"agree": 2, "disagree": 0}, "on_each_pair's_order": {"agree": 0, "disagree": 0, "too_close_to_tell": 1}, "mean_difference": -0.01, "mean_absolute_difference_as_percent_of_the_mean_size": 14.3, "mean_absolute_difference_in_changes_between_members_as_percent_of_their_mean_size": null}, "rev-vdW-DF2 against r²SCAN+rVV10": {"on_each_member's_sign": {"agree": 2, "disagree": 0}, "on_each_pair's_order": {"agree": 0, "disagree": 0, "too_close_to_tell": 1}, "mean_difference": 0.0, "mean_absolute_difference_as_percent_of_the_mean_size": 0.0, "mean_absolute_difference_in_changes_between_members_as_percent_of_their_mean_size": null}, "CCSD(T) on a cluster against r²SCAN+rVV10": {"on_each_member's_sign": {"agree": 2, "disagree": 0}, "on_each_pair's_order": {"agree": 0, "disagree": 0, "too_close_to_tell": 1}, "mean_difference": 0.0, "mean_absolute_difference_as_percent_of_the_mean_size": 0.0, "mean_absolute_difference_in_changes_between_members_as_percent_of_their_mean_size": null}, "RPBE against r²SCAN+rVV10": {"on_each_member's_sign": {"agree": 0, "disagree": 0, "too_close_to_tell": 2}, "on_each_pair's_order": {"agree": 0, "disagree": 0, "too_close_to_tell": 1}, "mean_difference": 0.085, "mean_absolute_difference_as_percent_of_the_mean_size": 121.4, "mean_absolute_difference_in_changes_between_members_as_percent_of_their_mean_size": null}, "ωB97M-V on a cluster against r²SCAN+rVV10": {"on_each_member's_sign": {"agree": 2, "disagree": 0}, "on_each_pair's_order": {"agree": 0, "disagree": 0, "too_close_to_tell": 1}, "mean_difference": -0.005, "mean_absolute_difference_as_percent_of_the_mean_size": 7.1, "mean_absolute_difference_in_changes_between_members_as_percent_of_their_mean_size": null}}}, {"quantity": "the reaction energy, in eV", "methods_and_checks": ["Plane-wave PAW DFT on slabs in VASP 6.6.1, with no zero-point terms. A learned potential proposed the structures, r²SCAN+rVV10 converged them, and any other method is a single point on those. Where 17 saddles from the same search were set against experiments, mostly for small molecules on silicon and metals, r²SCAN+rVV10's energy from the gas was off by 0.38 eV on average (70% of their mean size), and too low in 16. Against seven measured activation energies of eliminations from silanes, halodisilanes and germanes in the gas, r²SCAN+rVV10 with zero-point terms was off by 0.18 eV on average (8%), and missed our mark on the changes between like reactions (0.28 eV off, or about 100% of their mean size). On those molecules ωB97M-V (7%) and CCSD(T) (5%) met our marks. The highest step of one atom's removal didn't predict the measured activation energies of eight whole etches of Si and SiO₂, and missed our mark. Three of those, all by halogens or their atoms, had a stage for which no path to a stable product was found, and the other five were off by 0.8 eV on average (about 80%). These checks, and any counts of repeated searches, are from calculations in our DFT code, another code. The quickest 26 of 28 steps that were searched afresh in both codes had the same sort of outcome, though in one a search found only a part of the path. Their r²SCAN+rVV10 barriers and other energies differed by a mean 0.018 eV (under 2%), and by at most 0.05 eV but for two reaction energies (0.13 and 0.28 eV), whose searches probably found different products. The other 2 weren't compared. RPBE has no dispersion term, so can put a state that dispersion binds, as it does a large adsorbed molecule, far too high. The methods' agreement is therefore also counted without it. A value “on a cluster” is a hybrid's on the slab, corrected to the named method on a cluster that is cut from it, and so isn't independent of that hybrid's."], "members": [{"member": "amorphous SiO₂ with 4.1 OH per nm²; site 1; (*O)₃SiF; bond to *O (a back bond)", "note": "Its own record lists a doubt. It counts from a form of the surface 0.25 eV below the prepared one. It's to the lowest product found. The path's own is +0.16 eV in r²SCAN+rVV10. ", "r²SCAN+rVV10": 0.07, "HSE06-D3(BJ)": -0.04, "rev-vdW-DF2": 0.02, "RPBE": -0.14}, {"member": "α-cristobalite SiO₂(101) with 4.9 single silanols per nm²; site 1; (*O)₃SiF; bond to *O (a back bond)", "note": "It's to the lowest product found, which is at another bond or site than the path. The path's own is +1.42 eV in r²SCAN+rVV10.", "r²SCAN+rVV10": 0.99, "HSE06-D3(BJ)": 0.93, "rev-vdW-DF2": 0.94, "RPBE": 1.09}], "agreement": {"margin": 0.03, "all methods but RPBE": {"on_each_member's_sign": {"agree": 1, "disagree": 1}, "on_each_pair's_order": {"agree": 1, "disagree": 0}}, "all methods": {"on_each_member's_sign": {"agree": 1, "disagree": 1}, "on_each_pair's_order": {"agree": 1, "disagree": 0}}, "HSE06-D3(BJ) against r²SCAN+rVV10": {"on_each_member's_sign": {"agree": 1, "disagree": 1}, "on_each_pair's_order": {"agree": 1, "disagree": 0}, "mean_difference": -0.085, "mean_absolute_difference_as_percent_of_the_mean_size": 16.0, "mean_absolute_difference_in_changes_between_members_as_percent_of_their_mean_size": 5.4}, "rev-vdW-DF2 against r²SCAN+rVV10": {"on_each_member's_sign": {"agree": 1, "disagree": 0, "too_close_to_tell": 1}, "on_each_pair's_order": {"agree": 1, "disagree": 0}, "mean_difference": -0.05, "mean_absolute_difference_as_percent_of_the_mean_size": 9.4, "mean_absolute_difference_in_changes_between_members_as_percent_of_their_mean_size": 0.0}, "RPBE against r²SCAN+rVV10": {"on_each_member's_sign": {"agree": 1, "disagree": 1}, "on_each_pair's_order": {"agree": 1, "disagree": 0}, "mean_difference": -0.055, "mean_absolute_difference_as_percent_of_the_mean_size": 29.2, "mean_absolute_difference_in_changes_between_members_as_percent_of_their_mean_size": 33.7}}}]}